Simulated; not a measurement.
{"formula": "CsBr", "space_group": "Pm-3m", "property": "the gap in a hybrid whose exact exchange follows the crystal's screening at every distance", "method": {"name": "a range-separated dielectric-dependent hybrid, starting from the crystal as relaxed in r²SCAN+rVV10", "program": "dft", "run_in": "DD-RSH-CAM with spin–orbit coupling", "in_general": "DD-RSH-CAM (Chen et al., 2018, Phys. Rev. Materials 2, 073803) has full exact exchange at short range, and at long range a share 1/ε∞, by r²SCAN. Elements beyond Ni bring spin–orbit coupling, except beside some lanthanides. Zero-point motion is omitted. On 37 semiconductors without O or Cu, at measured cells, its mean error was 0.16 eV, and plain HSE06's 0.22. Many oxides' gaps are 0.5 to 1 eV too wide. The DFT code gives the permittivity, the screening and the levels. Our own scripts fit the range, and find the band edges, taking levels between the k-mesh's points from a like hybrid of shorter range."}, "notes": ["The share at long range is the inverse of the electronic permittivity, which by perturbation theory in r²SCAN is 2.95."], "values": {"band_gap_by_DD-RSH-CAM_in_eV": 7.32, "excess_of_the_least_direct_gap_over_the_band_gap_by_DD-RSH-CAM_in_eV": 0, "electronic_permittivity_by_r²SCAN": 2.95, "inverse_range_of_the_screening_in_Å⁻¹": 1.21}, "structure": {"cell": {"a": 4.261}, "sites": [["Cs", "1a", 0, 0, 0], ["Br", "1b", 0.5, 0.5, 0.5]], "relaxed_in": "r²SCAN+rVV10", "starting_structure": "a measured one from the Crystallography Open Database"}, "notes_on_the_results": {"notes": ["The DFT code calculated the crystal as relaxed in r²SCAN+rVV10, with no atom moved, and made its orbitals self-consistent in the dielectric-dependent hybrid DD-RSH-CAM. Here its share of exact exchange falls from 100% at short range to 33.9% at long range, and the rest is PBE's. The share is half way down when two electrons are 0.39 Å apart.", "The inverse range, μ = 1.21 Å⁻¹, is fitted to the screening, as calculated at 340 wavevectors in the random-phase approximation on r²SCAN's bands.", "Band gap in DD-RSH-CAM, with spin–orbit coupling: 7.32 eV, direct, at Γ. Without the coupling the band gap is 7.52 eV."]}, "run_times": {"this_calculation": ["r²SCAN DFPT permittivity and Born charges with their ground state (2 atoms, 108 k-points, 144-point k-mesh for the field's response in a reduced basis): 25 s on 4 vCPUs (Intel Xeon Platinum 8488C).", "RPA@r²SCAN dielectric matrix at one q-point with its ground state (2 atoms, 2×2×2 k-mesh, 694 empty bands, 150 eV screening cutoff): 5 s on 4 vCPUs (Intel Xeon).", "DD-RSH-CAM single point (2 atoms, 54 k-points): 4 s on 16 vCPUs (Intel Xeon).", "DD-RSH-CAM's screened stand-in single point with band energies (2 atoms, 54 k-points, bands at 3 k-points): 7 s on 16 vCPUs (Intel Xeon).", "r²SCAN+SOC single point with band energies (2 atoms, 5×5×5 k-mesh, with a search for the band edges over many further k-points): 5 s on 4 vCPUs (AMD EPYC).", "DD-RSH-CAM+SOC single point (2 atoms, 54 k-points): 11 s on 16 vCPUs (Intel Xeon).", "Together these used 8.2 vCPU-minutes."]}}